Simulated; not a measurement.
{"formula": "Ba5SrAg6", "space_group": "Cmmm", "property": "relaxed structure and formation energy", "method": {"name": "r²SCAN", "program": "dft", "known_error": "On alloys and other crystals with few anions or none in our tests, it missed measured formation enthalpies by 0.05 eV per atom and volumes by 1.5% on average. Its competing phases and elements may have used any of our builds. Put on one zero, their energies agreed within 0.13 meV per atom in nine of ten, but about one magnetic run in fifty ended in another state."}, "notes": ["A learned potential took the relaxation's first steps, and DFT finished it. No distortion of lower symmetry was looked for, except any that an order of spins or orbitals brings, so the crystal may be unstable against one.", "The hull is built from a list of measured and predicted phases of these elements, in the same method. Most of those were relaxed by a learned potential and then loosely by DFT, which in a few left the potential's cell as it was.", "In our tests the cohesive energies of 22 transition metals missed by 0.4 eV per atom on average, and a compound carries its elements' errors in proportion.", "The states at the Fermi level are averaged over about 0.1 eV.", "A label such as Ba1 counts that element's sites, in the structure's order.", "The formation energy is relative to bcc Ba, fcc Sr (ferromagnetic in r²SCAN, unlike the real metal; the moments lower that metal by about 8 meV per Sr atom) and fcc Ag.", "Our list of phases has no other structure of this formula, so none was compared."], "structure": {"cell": {"a": 5.735, "b": 17.223, "c": 8.069}, "sites": [["Ba", "2a", 0, 0, 0], ["Ba", "4i", 0, 0.3343, 0], ["Ba", "4j", 0, 0.3334, 0.5], ["Sr", "2d", 0, 0, 0.5], ["Ag", "4l", 0, 0.5, 0.2616], ["Ag", "8n", 0, 0.1631, 0.2543]], "relaxed_in": "r²SCAN", "before_relaxation": {"source": "a calculated one from the Alexandria database", "space_group": "Cmmm", "cell": {"a": 5.78, "b": 17.31, "c": 8.23}, "sites": [["Ba", "2a", 0, 0, 0], ["Ba", "4i", 0, 0.3333, 0], ["Ba", "4j", 0, 0.3332, 0.5], ["Sr", "2d", 0, 0, 0.5], ["Ag", "4l", 0, 0.5, 0.2614], ["Ag", "8n", 0, 0.1629, 0.2532]]}}, "values": {"formation_energy_eV_per_atom": -0.227, "energy_above_hull_meV_per_atom": 43, "cohesive_energy_eV_per_atom": 2.66, "band_gap_eV": 0.0, "states_at_fermi_level_per_eV_per_atom": 0.9, "unenhanced_sommerfeld_coefficient_mJ_per_K2_per_mol_of_atoms": 2.12, "density_g_per_cm3": 5.92, "volume_Å3_per_atom": 33.21, "magnetic_order": "none", "dimensions_of_bonding": 3, "is_polar": false, "nearest_neighbours_Å": {"Sr–Ag": 3.44, "Ba–Ag": 3.45}, "neighbours": {"Ba1": "8 Ag (4 at 3.48 and 4 at 3.56 Å), 2 Sr at 4.03 Å and 4 Ba at 4.05 Å", "Ba2": "8 Ag (4 at 3.53, 2 at 3.55 and 2 at 3.59 Å) and 6 Ba (2 at 4.03, 2 at 4.05 and 2 at 4.08 Å)", "Ba3": "8 Ag (2 at 3.45, 4 at 3.49 and 2 at 3.54 Å), 4 Ba (2 at 4.03 and 2 at 4.06 Å) and 2 Sr at 4.06 Å", "Sr": "8 Ag (4 at 3.44 and 4 at 3.45 Å) and 6 Ba (2 at 4.03 and 4 at 4.06 Å)", "Ag1": "2 Sr at 3.45 Å and 6 Ba (2 at 3.45, 2 at 3.55 and 2 at 3.56 Å)", "Ag2": "1 Sr at 3.44 Å and 7 Ba at 3.48 to 3.59 Å"}, "shortest_distances_of_other_pairs_Å": {"Ag–Ag": 3.85}, "lowest_mixture_of_other_formulas": [{"formula": "BaAg", "space_group": "Pnma", "share_of_atoms": 0.833, "formation_energy_eV_per_atom": -0.267, "structure_is_from": "the Materials Project"}, {"formula": "SrAg", "space_group": "Pnma", "share_of_atoms": 0.167, "formation_energy_eV_per_atom": -0.289, "structure_is_from": "the Materials Project"}], "energy_above_that_mixture_meV_per_atom": 43}, "notes_on_the_results": {"notes": ["No lower state came from starting with parallel or opposed spins."]}, "run_times": {"relaxation_and_ground_state": ["The learned potential PET-MAD, first guess at the structure, which DFT may not use (12 atoms): 12 s on 4 vCPUs (AMD EPYC).", "r²SCAN single point, 10 runs (12 atoms): from 21 s (72 k-points, light settings) to 58 s (72 k-points, spin-polarised, light settings) on 4 vCPUs (Intel Xeon), summing to 7.0 min.", "r²SCAN single point (12 atoms, 216 k-points): 12 s on 16 vCPUs (Intel Xeon).", "r²SCAN relaxation (12 atoms, 120 k-points, 4 steps): 14 s on 16 vCPUs (Intel Xeon).", "r²SCAN single point with band energies (12 atoms, 144 k-points, bands at 118 k-points): 29 s on 16 vCPUs (Intel Xeon).", "Together these used 43 vCPU-minutes."]}}